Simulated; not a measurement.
{"formula": "C10H10N2O", "space_group": "P-1", "property": "relaxed structure and formation energy", "method": {"name": "r²SCAN+rVV10", "program": "dft", "known_error": "On molecular and organic crystals with hydrogen in our tests, none with a Hubbard U, it put 14 formation energies 0.1 eV per atom below their measured enthalpies, and made volumes 5% too small, on average. Its competing phases and elements may have used any of our builds. Put on one zero, their energies agreed within 0.13 meV per atom in nine of ten, but about one magnetic run in fifty ended in another state."}, "notes": ["The hull is built from a list of measured and predicted phases of these elements, in the same method. Most of those were relaxed by a learned potential and then loosely by DFT, which in a few left the potential's cell as it was.", "The formation energy leaves out zero-point energy, which matters with so much hydrogen, and in our tests those of compounds rich in N–H bonds lay 0.06 to 0.19 eV per atom below their measured enthalpies.", "The cohesive energy is relative to free atoms, and not to free molecules.", "An organic compound can lie far above the hull and still keep, since its bonds change only over high barriers.", "The groups are judged by their atoms' distances, and leave out bonds to metals.", "A label such as C1 counts that element's sites, in the structure's order.", "The formation energy is relative to graphite, H₂ molecules, O₂ molecules and N₂ molecules.", "Our list of phases has no other structure of this formula, so none was compared.", "In a crystal of molecules, the gap in r²SCAN+rVV10 was typically 35 to 45% narrower than by G₀W₀ in our tests."], "structure": {"cell": {"a": 5.603, "b": 7.489, "c": 10.144, "alpha": 107.26, "beta": 101.13, "gamma": 95.28}, "sites": [["C", "2i", -0.0079, 0.4323, 0.3021], ["C", "2i", 0.0358, 0.2986, 0.0604], ["C", "2i", 0.0641, 0.8243, 0.0874], ["C", "2i", 0.1, 0.6898, 0.8359], ["C", "2i", 0.2223, 0.5437, 0.3395], ["C", "2i", 0.2318, 0.0447, 0.3755], ["C", "2i", 0.2675, 0.4126, 0.0998], ["C", "2i", 0.3208, 0.9321, 0.1286], ["C", "2i", 0.3601, 0.5329, 0.2374], ["C", "2i", 0.3931, 0.0726, 0.2796], ["H", "2i", 0.0978, 0.0931, 0.6198], ["H", "2i", 0.1188, 0.5588, 0.6203], ["H", "2i", 0.2804, 0.7745, 0.8625], ["H", "2i", 0.2967, 0.6402, 0.4462], ["H", "2i", 0.3876, 0.2179, 0.2787], ["H", "2i", 0.3719, 0.4057, 0.0196], ["H", "2i", 0.3377, 1.0078, 0.0529], ["H", "2i", 0.4191, 0.9307, 0.6676], ["H", "2i", 0.4493, 0.83, 0.1144], ["H", "2i", 0.4602, 0.3804, 0.7338], ["O", "2i", 0.289, 0.1294, 0.5047], ["N", "2i", 0.0142, 0.9283, 0.3151], ["N", "2i", 0.075, 0.175, 0.8251]], "relaxed_in": "r²SCAN+rVV10", "before_relaxation": {"source": "a measured one from the Crystallography Open Database", "space_group": "P-1", "cell": {"a": 5.671, "b": 8.175, "c": 10.106, "alpha": 104.74, "beta": 104.39, "gamma": 98.1}, "sites": [["C", "2i", 0.0021, 0.4077, 0.2914], ["C", "2i", 0.0303, 0.2933, 0.0518], ["C", "2i", 0.0763, 0.8194, 0.0985], ["C", "2i", 0.1003, 0.7014, 0.848], ["C", "2i", 0.2368, 0.5135, 0.3338], ["C", "2i", 0.2413, 0.0405, 0.3831], ["C", "2i", 0.2686, 0.4012, 0.0966], ["C", "2i", 0.3435, 0.9177, 0.1541], ["C", "2i", 0.3696, 0.5089, 0.2352], ["C", "2i", 0.3911, 0.0718, 0.2855], ["H", "2i", 0.073, 0.0999, 0.6292], ["H", "2i", 0.0901, 0.5903, 0.6418], ["H", "2i", 0.2619, 0.7735, 0.8754], ["H", "2i", 0.3064, 0.5883, 0.4292], ["H", "2i", 0.3514, 0.1727, 0.2543], ["H", "2i", 0.3618, 0.4, 0.0303], ["H", "2i", 0.3884, 0.9588, 0.0777], ["H", "2i", 0.4295, 0.8986, 0.6603], ["H", "2i", 0.4525, 0.8384, 0.1783], ["H", "2i", 0.4683, 0.4193, 0.7365], ["O", "2i", 0.2993, 0.1258, 0.5103], ["N", "2i", 0.0305, 0.9163, 0.3221], ["N", "2i", 0.067, 0.1804, 0.8213]]}}, "values": {"formation_energy_eV_per_atom": -0.097, "energy_above_hull_meV_per_atom": 200, "cohesive_energy_eV_per_atom": 5.0, "band_gap_eV": 2.87, "gap_is_direct": false, "least_direct_gap_eV": 2.89, "density_g_per_cm3": 1.47, "volume_Å3_per_atom": 8.56, "magnetic_order": "none", "covalent_groups_of_non_metals_per_formula_unit": {"C10H10N2O": 1}, "dimensions_of_bonding": 0, "is_polar": false, "nearest_neighbours_Å": {"H–N": 1.03, "C–H": 1.08, "C–O": 1.24, "C–N": 1.29, "C–C": 1.38}, "neighbours": {"C1, C4, C5, C7 and C9": "1 H at 1.08 Å and 2 C at 1.38 to 1.40 Å (C–C–C 119 to 121°)", "C2": "3 C (2 at 1.40 and 1 at 1.47 Å)", "C3": "1 N at 1.29 Å and 2 C at 1.47 and 1.50 Å", "C6": "1 O at 1.24 Å, 1 N at 1.35 Å and 1 C at 1.49 Å", "C8 and C10": "2 H at 1.09 to 1.10 Å (106° apart) and 2 C at 1.49 to 1.53 Å (C–C–C 114 to 115°)", "H1": "1 N at 1.03 Å, facing 1 O at 1.79 Å (N–H···O 179°)", "H2, H3, H4, H5, H6, H7, H8, H9 and H10": "1 C at 1.08 to 1.10 Å", "O": "1 C at 1.24 Å", "N1": "1 H at 1.03 Å, 1 C at 1.35 Å and 1 N at 1.37 Å (C–N–N 128°)", "N2": "1 C at 1.29 Å and 1 N at 1.37 Å (C–N–N 119°)"}, "lowest_mixture_of_other_formulas": [{"formula": "C", "share_of_atoms": 0.413}, {"formula": "NH3·H2O", "space_group": "Pbca", "share_of_atoms": 0.304, "formation_energy_eV_per_atom": -0.675}, {"formula": "NH3", "space_group": "P2_13", "share_of_atoms": 0.174, "formation_energy_eV_per_atom": -0.365, "structure_is_from": "the Materials Project"}, {"formula": "CH4", "space_group": "I-43m", "share_of_atoms": 0.109, "formation_energy_eV_per_atom": -0.258, "structure_is_from": "the Materials Project"}], "energy_above_that_mixture_meV_per_atom": 200}, "measured": ["Measured at 173 K: a = 5.671 Å, b = 8.175 Å, c = 10.106 Å, α = 104.74°, β = 104.39° and γ = 98.10° (Abourichaa et al., Acta Crystallographica E, 2003; COD 2202092). The relaxed volume is 8.1% smaller. In the measured cell, the relaxed fractional coordinates put the farthest atom 0.63 Å from its measured place.", "Measured: volume 9.31 Å³/atom (173 K, diffraction)."], "notes_on_the_results": {"notes": ["DFT reaches this structure both by itself and after a learned potential has taken the relaxation's first steps. No distortion of lower symmetry was looked for, except any that an order of spins or orbitals brings, so the crystal may be unstable against one.", "Its volume ends 8% smaller and its cell's b ends 8% shorter than in the measured structure from which it began. The calculation leaves out thermal and zero-point expansion.", "The strongest bonds, judged by their lengths, form separate C₁₀H₁₀ON₂ groups, and the shortest contact between those is H–O at 1.79 Å. Between atoms other than H it is O–N at 2.82 Å.", "No moments survive from a start with parallel spins.", "The band gap is indirect, from a point near k = (0.16, −0.11, 0.48) to the zone-boundary point k = (0.5, 0, 0). The least direct gap lies at the zone-boundary point k = (0.5, 0, 0). Here k is in the reciprocal axes of the conventional cell."]}, "run_times": {"relaxation_and_ground_state": ["The learned potential PET-MAD, first guess at the structure, which DFT may not use (46 atoms): 41 s on 4 vCPUs (AMD EPYC).", "r²SCAN+rVV10 single point, 2 runs (46 atoms, 24 k-points, spin-polarised): 18 to 31 s each on 16 vCPUs (Intel Xeon).", "r²SCAN+rVV10 relaxation, 5 runs (46 atoms): from 9 s (30 k-points, 2 steps) to 42 s (24 k-points, 20 steps) on 16 vCPUs, summing to 92 s.", "r²SCAN+rVV10 single point with band energies, 3 runs (46 atoms, 30 k-points): from 8 s (bands at 15 k-points) to 14 s (bands at 38 k-points) on 16 vCPUs, summing to 33 s.", "Together these used 49 vCPU-minutes."]}}